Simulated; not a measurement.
{"formula": "KZnF3", "space_group": "Pm-3m", "property": "the electronic and static permittivities, Born charges and optical vibrations at Γ", "method": {"name": "the dielectric response, starting from the crystal as relaxed in RPBE", "program": "our DFT code", "run_in": "RPBE", "as_run": ["Our DFT code calculated the response to a field and the vibrations at Γ by perturbation theory in RPBE, for the relaxed crystal."], "by_quantity": ["birefringence: RPBE, of the electrons alone, at long wavelengths; in size", "refractive index: RPBE, of the electrons alone, at long wavelengths"], "in_general": "Perturbation theory gives the electronic permittivity and, except in most magnets, the Born charges. Where it can't take the ground state's functional, another stands in. Harmonic vibrations give the ions' part. Against measurements, r²SCAN's electronic permittivity was typically 5% off (HSE06's 2%), at worst 31% high or 66% low, and the top frequency 3%. Across 120 crystals, r²SCAN's static permittivity was typically 4% off below 20, and 21% above. Our DFT code gives the electrons' response and force constants. A repeat uses VASP. Our own scripts take slopes where runs give only forces or Berry phases, impose symmetry and sum rules, find the modes, and apply Gonze and Lee's formulas."}, "notes": ["Our DFT code calculated the response to a field and the vibrations at Γ by perturbation theory in RPBE, for the relaxed crystal."], "values": {"electronic_permittivity": 2.32, "static_permittivity": 11.9, "refractive_index": 1.524, "birefringence": 0, "lowest_optical_vibration_at_Γ_in_cm⁻¹": 109, "highest_vibration_at_Γ_without_the_longitudinal_shift_in_cm⁻¹": 333, "highest_vibration_at_Γ_with_the_longitudinal_shift_in_cm⁻¹": 414}, "structure": {"cell": {"a": 4.209}, "sites": [["K", "1a", 0, 0, 0], ["Zn", "1b", 0.5, 0.5, 0.5], ["F", "3c", 0, 0.5, 0.5]], "relaxed_in": "RPBE", "starting_structure": "a measured one from the Crystallography Open Database"}, "notes_on_the_results": {"notes": ["Electronic permittivity ε∞, with the ions held: 2.32. Well below the gap and above the vibrations, the mean gives a refractive index of 1.524.", "Born charges in e, as means over directions: K +1.19, Zn +2.38, F −1.19 (principal values −1.79, −0.89 and −0.89).", "Static permittivity, with the ions free and the cell held: 11.9. Of the 9.54 that the ions add to the mean, 4.75 comes from the vibration at 165 cm⁻¹ (kinetic energy 51% F and 48% Zn) and 4.18 from that at 109 cm⁻¹ (75% K and 18% F). The polar vibrations' mean frequency, weighted by what each adds and taken over inverse squares, is 134 cm⁻¹.", "Optical vibrations at Γ, without the longitudinal shift, in cm⁻¹: 109* (×3), 145 (×3), 165* (×3), 333* (×3). Those marked * are infrared-active. The lowest one's kinetic energy is 75% K and 18% F, and the highest one's 96% F. With the field that a long polar wave brings, the highest frequency in any direction is 414 cm⁻¹, and that vibration's kinetic energy is 79% F and 18% Zn."]}, "run_times": {"this_calculation": ["Our DFT code, RPBE DFPT Γ-point phonons, permittivity and Born charges with their ground state (5 atoms, 128 k-points): 23 s on 4 vCPUs (Intel Xeon)."]}}